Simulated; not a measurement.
{"formula": "BaH2", "space_group": "P6_3/mmc", "property": "band gap", "method": {"name": "HSE06, without phonons or spin–orbit coupling, but for the values that name the coupling", "program": "dft", "known_error": "In our tests on 150 semiconductors to which it gave 1 to 4 eV, HSE06 missed the measured gap by 0.3 eV on average, and was up to about 1 eV too narrow in ionic ones."}, "notes": ["HSE06's band edges were sought on its k-mesh, at points where the ground state's bands lie at or near their edges, and where its own levels pointed to a narrower gap. So a place that symmetry doesn't fix is usually taken from those bands, and is only rough.", "Coordinates of k are in the reciprocal axes of the conventional cell."], "structure": {"cell": {"a": 4.439, "c": 5.995}, "sites": [["Ba", "2c", "1/3", "2/3", 0.25], ["H", "2a", 0, 0, 0], ["H", "2d", "1/3", "2/3", 0.75]], "relaxed_in": "r²SCAN", "starting_structure": "a calculated one from the Materials Cloud three-dimensional crystals database, as copied in the data set Massive Atomic Diversity"}, "values": {"band_gap_eV": 2.67, "gap_type": "indirect", "valence_top_at": "Γ", "conduction_bottom_at": "H", "least_direct_gap_eV": 3.73, "least_direct_gap_at": "near k = (0, 0, 0.25)", "band_gap_with_spin_orbit_eV": 2.66}, "ground_state": {"method": "r²SCAN", "program": "dft", "energy_above_hull_meV_per_atom": 20, "band_gap_eV": 2.29, "magnetic_order": "none"}, "notes_on_the_results": {"notes": ["The gap with spin–orbit coupling is HSE06's, less the 0.01 eV that the coupling takes from the gap in r²SCAN on this structure.", "The remaining notes are on the crystal's structure and ground state.", "The crystal lies 20 meV per atom above another structure of this formula, a measured one (COD 8103886) in space group Pnma."]}, "run_times": {"this_property": ["HSE06 single point with band energies (6 atoms, 100 k-points, bands at 1 k-point): 8 s on 16 vCPUs (AMD EPYC).", "r²SCAN+SOC single point with band energies (6 atoms, 100 k-points, with a search for the band edges over many further k-points): 7 s on 16 vCPUs (AMD EPYC).", "Together these used 4.0 vCPU-minutes.", "Of these, the runs added for a study of the band edges with spin–orbit coupling (methods run: r²SCAN+SOC) used 1.9 vCPU-minutes.", "A calculation may also rest on runs that weren't added for it."]}}